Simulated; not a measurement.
{"fragment": "Rh(cyclo[CH2CHCHCHCHCH])(EtCp)", "formula": "RhC13H16", "abbreviations": {"EtCp": "ethylcyclopentadienyl, C7H9"}, "face": "Rh(100)", "about": "Part of a network of reactions for the thermal atomic layer deposition of Rh on itself. The slab was cut from the crystal at rev-vdW-DF2's lattice (a = 3.811 Å), and is 7.6 Å thick, with its lowest 60% of atoms held. In rev-vdW-DF2 its surface energy is 14% above that of the lowest face that was tried, (111). In rev-vdW-DF2's tests of this slab with Cl, CO and an adatom, a finer k-mesh than the energies' moved an energy of adsorption by up to 0.01 eV (0.6%), a wider cell (where the site was the same) by 0.007 eV (0.4%), and more held layers by 0.02 eV (1.1%), where the percentages are of those energies' mean size.", "method": "Plane-wave PAW DFT. rev-vdW-DF2 made the structures and vibrations, from starts that learned potentials proposed, and r²SCAN+rVV10, optB88-vdW and RPBE are single points on those structures. optB88-vdW is close kin to rev-vdW-DF2, so their agreement shows little, and RPBE has no dispersion, so it binds large fragments too weakly. A star marks what is adsorbed. Each fragment is alone in its cell on a clean face, where a film that grows is crowded and rough. Energies are electronic, with no zero-point energy unless they say so. The slab is Rh125, with its lowest 75 atoms held, in a cell of 1.82 nm² by 25 Å, with a dipole correction. Its k-mesh is 2×2 shifted for structures and 3×3 shifted for energies, which are extrapolated from a Gaussian smearing of 0.2 eV. Each energy had a search for lower electronic states. rev-vdW-DF2's also tested for a magnet, and the other methods have spin only where it found one. Free molecules and solids were relaxed in rev-vdW-DF2 too, in cells and meshes of their own, and each method has one cutoff for them and the slab. Atoms count as bonded within 1.22 times the sum of their covalent radii plus 0.1 Å, and hollows of different stacking aren't told apart. Wavenumbers are with the slab held still, so by the reduced mass the stretch of a bond to one of its atoms is too low, by up to about half where that atom is much the lighter.", "search": "The learned potential PET-MAD relaxed 112 starts, which were made by docking it at random sites. It then tried 96 changes to the lowest. Another learned potential relaxed 144 more starts. DFT relaxed 5 of the proposed structures. Its state came from none of those searches' starts, but from a second search or a saddle's descent.", "known_errors": ["Against 9 binding energies of H, O and small molecules on Ru, Rh and Ir, derived from measurements, the mean absolute error was 0.33 eV (29% of the mean size) in rev-vdW-DF2, 0.49 (43%) in r²SCAN+rVV10, 0.33 (29%) in optB88-vdW and 0.29 (25%) in RPBE. In rev-vdW-DF2, all of them were too strong. RPBE's error is mostly that of NH₃ and two alkanes, which it binds too weakly or not at all. In rev-vdW-DF2, 7 differences between them of over 0.2 eV (0.61 on average) were 25% off, and 100% had the right sign. So rev-vdW-DF2 missed our pass mark (0.2 eV and 25%, with differences under 50% off and 85% right in sign). Trends between faces are barely tested. No measured case had a halogen, a precursor or a large ligand, or was on Mo or a compound.", "In all 26 whole reactions that were checked against tabulated enthalpies (of metal halides, carbonyls and RuO₄), all four methods put the way from the gaseous precursor to the film too far uphill, by a mean 1.6 to 1.9 eV a molecule (47% to 57% of the mean size). Their spread doesn't show this error, and how it's shared among the steps is unknown.", "A random 75 early fragments were searched again, about three times as hard and from another seed. In rev-vdW-DF2 that found a state over 0.1 eV lower (3% of a mean formation energy) in 6 of them, by at most 0.8 eV. The larger ones among them had had about 50 to 65 starts on PET-MAD, where later ones have 112."], "first_starts_that_became_something_else_on_PET-MAD": {"Rh(cyclo[C(CH2CH3)CCHCHCH])(cyclo[CH2CHCHCHCHCH])* + H*": 4, "Rh(cyclo[CCHCH2CHCHCH])(EtCp)* + H*": 4, "Rh(C6H6)(EtCp)* + H*": 4, "Rh(cyclo[CCH2CHCHCHCH])(EtCp)* + H*": 2, "others": 5}, "formation_energy_eV": {"reaction": "Rh(solid) + 13 CH4(g) → Rh(cyclo[CH2CHCHCHCHCH])(EtCp)* + 18 H2(g)", "rev-vdW-DF2": 8.89, "r²SCAN+rVV10": 9.8, "optB88-vdW": 9.05, "RPBE": 14.03, "range": "5.14 eV, 49% of their mean size (0.91 eV without RPBE)", "signs": "agree"}, "in_rev-vdW-DF2": {"bonded": "Rh to 4 Rh; C to 1 Rh (×10)", "bonds_to_the_slab_Å": {"Rh1–Rh(s)": [2.55, 2.56, 2.59, 2.65], "C9–Rh(s)": [2.19], "C10–Rh(s)": [2.09], "C12–Rh(s)": [2.14], "C14–Rh(s)": [2.16], "C16–Rh(s)": [2.33], "C18–Rh(s)": [2.32], "C20–Rh(s)": [2.23], "C22–Rh(s)": [2.12], "C27–Rh(s)": [2.12], "C29–Rh(s)": [2.14]}, "own_bonds_Å": {"C2–C6": 1.53, "C6–C9": 1.51, "Rh1–C10": 2.5, "C9–C10": 1.5, "Rh1–H11": 1.98, "C10–H11": 1.15, "C10–C12": 1.5, "C12–C14": 1.48, "C9–C16": 1.45, "C14–C16": 1.46, "C18–C20": 1.43, "Rh1–C22": 2.28, "C20–C22": 1.48, "Rh1–H23": 1.83, "C22–H23": 1.18, "C22–C24": 1.53, "C24–C27": 1.52, "C18–C29": 1.45, "C27–C29": 1.47}, "bader_charge_e": -0.43, "bader_charges_e": {"Rh1": 0.09, "C2": 0.02, "C6": 0.05, "C9": -0.07, "C10": -0.13, "C12": -0.1, "C14": -0.09, "C16": -0.1, "C18": -0.09, "C20": -0.09, "C22": -0.14, "C24": 0.05, "C27": -0.08, "C29": -0.09}, "work_function_eV": {"clean": 5.37, "with_it": 4.33}, "d_band_centre_of_the_bonded_atoms_when_clean_eV": -1.69, "largest_move_of_a_slab_atom_Å": 0.13, "wavenumbers_cm-1": "58 87 89 93 109 116 120 145 152 166 173 221 242 273 292 300 358 365 384 399 447 482 529 533 562 577 583 617 737 744 745 747 768 788 802 814 820 858 861 867 889 894 936 953 959 975 987 991 1026 1046 1063 1069 1086 1092 1147 1172 1178 1185 1228 1242 1256 1276 1284 1312 1313 1339 1350 1357 1361 1398 1404 1415 1435 1441 2141 2440 2777 2806 2880 2899 2958 2968 2976 2992 3010 3012 3031 3052 3070 3107", "poses_and_their_eV_above_it_on_the_structures_mesh": [["Rh to 4 Rh; C to 1 Rh (×10)", 0.0], ["Rh to 4 Rh; C to 1 Rh (×10)", 0.48], ["Rh to 4 Rh; C to 1 Rh (×9)", 0.5]], "structure_Å": "Rh1 0.00 0.00 1.74; C2 -0.18 5.05 3.35; H3 0.62 5.36 4.04; H4 -0.15 5.72 2.47; H5 -1.14 5.20 3.85; C6 -0.02 3.59 2.93; H7 -0.91 3.28 2.32; H8 -0.05 2.95 3.83; C9 1.24 3.25 2.16; C10 1.69 1.83 2.03; H11 1.24 1.11 2.81; C12 3.19 1.83 2.00; H13 3.73 1.07 2.57; C14 3.62 3.24 2.05; H15 4.55 3.53 2.55; C16 2.42 4.08 2.13; H17 2.45 5.10 2.49; C18 -2.54 -3.94 2.15; H19 -2.43 -4.97 2.51; C20 -1.38 -3.10 2.14; H21 -0.43 -3.51 2.49; C22 -1.54 -1.62 2.19; H23 -0.70 -1.23 2.91; C24 -2.89 -1.16 2.73; H25 -3.02 -0.08 2.60; H26 -2.91 -1.36 3.83; C27 -4.04 -1.93 2.09; H28 -5.03 -1.62 2.47; C29 -3.88 -3.39 2.07; H30 -4.68 -4.00 2.50; Rh(s) -1.46 1.37 0.02; Rh(s) -1.46 -1.35 0.09; Rh(s) 1.28 1.39 0.03; Rh(s) 1.31 -1.36 0.02; Rh(s) 1.23 4.07 0.13; Rh(s) 3.93 1.36 0.04; Rh(s) 3.96 4.04 0.07; Rh(s) -1.42 -4.04 0.12; Rh(s) -4.15 -1.37 0.05; Rh(s) -4.14 -4.03 0.04"}, "doubts": ["Some of these results are doubtful; see the notes after them."], "notes_on_the_results": {"doubts": ["It has a ring that lies on the slab, and holds its Rh by only one carbon, so it's well on the way to splitting.", "In DFT 1 of its 5 starts didn't stay whole, and the lowest of those became Rh(cyclo[CH2CHCHCHCHCH])* + (EtCp)*, so this minimum may be a high and short-lived one, whose energy is no guide to how strongly the face binds it."]}, "run_times": ["a search for a fragment's poses with the learned potential PET-MAD (155 atoms): 2,139 s on 16 vCPUs (AMD EPYC).", "relaxations with a learned potential, and not DFT (155 atoms): 34 s on one shared H100.", "rev-vdW-DF2 relaxation of a slab, 6 runs (125 to 155 atoms): 209 to 4,299 s each on 16 vCPUs (AMD EPYC, Intel Xeon).", "a run of the DFT code that needed more memory, 2 runs (125 to 155 atoms): 324 to 912 s each on 16 vCPUs (AMD EPYC, Intel Xeon).", "rev-vdW-DF2 single point on a slab, with a search for lower electronic states, 2 runs (125 to 155 atoms): 1,027 to 1,073 s each on 32 vCPUs (Intel Xeon).", "r²SCAN+rVV10 single point on a slab, with a search for lower electronic states, 2 runs (125 to 155 atoms): 561 to 658 s each on 16 vCPUs (AMD EPYC, Intel Xeon).", "optB88-vdW single point on a slab, with a search for lower electronic states, 2 runs (125 to 155 atoms): 151 to 165 s each on 16 vCPUs (AMD EPYC).", "RPBE single point on a slab, with a search for lower electronic states, 2 runs (125 to 155 atoms): 137 to 285 s each on 16 vCPUs (AMD EPYC, Intel Xeon).", "rev-vdW-DF2 single point on a slab, with a search for lower electronic states (125 atoms): 210 s on 16 vCPUs (Intel Xeon).", "rev-vdW-DF2 force constants of an adsorbate by finite differences in the DFT code, 5 runs (155 atoms): 1,464 to 4,985 s each on 16 vCPUs (AMD EPYC, Intel Xeon)."]}